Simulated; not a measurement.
{"formula": "Ag5VS4F2", "space_group": "Amm2", "property": "infrared spectrum", "method": {"name": "r²SCAN, from the harmonic vibrations at Γ and the Born charges", "program": "dft", "known_error": "In our tests of r²SCAN on 200 measured infrared and Raman lines of 41 crystals, half of the frequencies were within 1.6% and nine in ten within 7%, soft ones worst, but no intensity was compared with a measurement."}, "notes": ["By symmetry, the optical modes are 6A2, seen in Raman spectra alone; and 10A1 + 8B1 + 9B2, seen in both Raman and infrared spectra.", "Only a few kinds of bond are examined in naming a mode's motion, so it may also stretch others.", "The lines are at their harmonic, transverse frequencies. Stability away from Γ wasn't calculated. Intensities are areas, averaged over directions and for a mole of the formula as it's written. A relative one has the largest as 100, and is null where symmetry forbids the line. Brackets give the direction of the field that is absorbed. Only the main shares of the kinetic energy are given.", "The remaining notes are on the crystal's structure and ground state.", "r²SCAN puts Cu's and Ag's filled d levels too high, so such a compound's gap is typically 0.6 to 1.1 eV too narrow, and can close."], "structure": {"cell": {"a": 6.913, "b": 11.184, "c": 5.92}, "sites": [["Ag", "2a", 0, 0, 0], ["Ag", "8f", 0.2535, 0.1921, 0.4691], ["V", "2b", 0.5, 0, 0.9067], ["S", "4c", 0.2475, 0, 0.6884], ["S", "4e", 0.5, 0.1558, 0.125], ["F", "4d", 0, 0.186, 0.1928]], "relaxed_in": "r²SCAN", "starting_structure": "a calculated one, made by putting other elements into a structure from the Materials Project or the Crystallography Open Database and relaxing it with the learned potential PET-OMat"}, "values": {"infrared_active_lines": 27, "strongest_line_cm-1": 425, "its_intensity_km_per_mol": 2061, "total_intensity_km_per_mol": 5289, "highest_polar_longitudinal_frequency_cm-1": 478, "lines": [{"frequency_cm-1": 21, "symmetry": "B1 (∥ a)", "relative_intensity": 0, "raman_active": true, "kinetic_energy": "Ag 89%"}, {"frequency_cm-1": 30, "symmetry": "A2", "relative_intensity": null, "raman_active": true, "kinetic_energy": "Ag 90%"}, {"frequency_cm-1": 40, "symmetry": "B2 (∥ b)", "relative_intensity": 0, "raman_active": true, "kinetic_energy": "Ag 87%"}, {"frequency_cm-1": 44, "symmetry": "B2 (∥ b)", "relative_intensity": 0, "raman_active": true, "kinetic_energy": "Ag 89%"}, {"frequency_cm-1": 46, "symmetry": "A1 (∥ c)", "relative_intensity": 0, "raman_active": true, "kinetic_energy": "Ag 89%"}, {"frequency_cm-1": 49, "symmetry": "A2", "relative_intensity": null, "raman_active": true, "kinetic_energy": "Ag 92%"}, {"frequency_cm-1": 57, "symmetry": "B1 (∥ a)", "relative_intensity": 1, "raman_active": true, "kinetic_energy": "Ag 92%"}, {"frequency_cm-1": 65, "symmetry": "A2", "relative_intensity": null, "raman_active": true, "kinetic_energy": "Ag 96%"}, {"frequency_cm-1": 67, "symmetry": "B1 (∥ a)", "relative_intensity": 0, "raman_active": true, "kinetic_energy": "Ag 77%"}, {"frequency_cm-1": 69, "symmetry": "A1 (∥ c)", "relative_intensity": 0, "raman_active": true, "kinetic_energy": "Ag 63%"}, {"frequency_cm-1": 83, "symmetry": "B2 (∥ b)", "relative_intensity": 1, "raman_active": true, "kinetic_energy": "Ag 62%, S 19%, V 18%"}, {"frequency_cm-1": 94, "symmetry": "A1 (∥ c)", "relative_intensity": 0, "raman_active": true, "kinetic_energy": "Ag 83%, F 16%"}, {"frequency_cm-1": 97, "symmetry": "B1 (∥ a)", "relative_intensity": 4, "raman_active": true, "kinetic_energy": "Ag 46%, S 30%, V 24%"}, {"frequency_cm-1": 111, "symmetry": "A1 (∥ c)", "relative_intensity": 2, "raman_active": true, "kinetic_energy": "Ag 50%, S 32%, V 16%", "motion": "stretches Ag–S"}, {"frequency_cm-1": 116, "symmetry": "B2 (∥ b)", "relative_intensity": 8, "raman_active": true, "kinetic_energy": "Ag 51%, S 22%, V 18%", "motion": "stretches Ag–S"}, {"frequency_cm-1": 128, "symmetry": "A2", "relative_intensity": null, "raman_active": true, "kinetic_energy": "S 62%, F 37%", "motion": "stretches Ag–S"}, {"frequency_cm-1": 139, "symmetry": "A1 (∥ c)", "relative_intensity": 8, "raman_active": true, "kinetic_energy": "F 62%, Ag 25%"}, {"frequency_cm-1": 150, "symmetry": "B2 (∥ b)", "relative_intensity": 5, "raman_active": true, "kinetic_energy": "F 77%, Ag 17%"}, {"frequency_cm-1": 190, "symmetry": "B1 (∥ a)", "relative_intensity": 0, "raman_active": true, "kinetic_energy": "S 86%", "motion": "turns VS₄ groups"}, {"frequency_cm-1": 208, "symmetry": "B2 (∥ b)", "relative_intensity": 0, "raman_active": true, "kinetic_energy": "S 88%", "motion": "turns VS₄ groups"}, {"frequency_cm-1": 216, "symmetry": "B1 (∥ a)", "relative_intensity": 12, "raman_active": true, "kinetic_energy": "S 52%, F 33%", "motion": "stretches Ag–S"}, {"frequency_cm-1": 216, "symmetry": "A1 (∥ c)", "relative_intensity": 2, "raman_active": true, "kinetic_energy": "F 71%, S 25%"}, {"frequency_cm-1": 225, "symmetry": "A1 (∥ c)", "relative_intensity": 4, "raman_active": true, "kinetic_energy": "S 55%, F 30%", "motion": "bends VS₄ groups"}, {"frequency_cm-1": 227, "symmetry": "A2", "relative_intensity": null, "raman_active": true, "kinetic_energy": "F 49%, S 39%", "motion": "stretches Ag–S"}, {"frequency_cm-1": 230, "symmetry": "B2 (∥ b)", "relative_intensity": 0, "raman_active": true, "kinetic_energy": "F 82%"}, {"frequency_cm-1": 238, "symmetry": "B1 (∥ a)", "relative_intensity": 19, "raman_active": true, "kinetic_energy": "F 56%, S 39%", "motion": "stretches Ag–S"}, {"frequency_cm-1": 243, "symmetry": "A2", "relative_intensity": null, "raman_active": true, "kinetic_energy": "S 86%", "motion": "bends VS₄ groups"}, {"frequency_cm-1": 249, "symmetry": "B2 (∥ b)", "relative_intensity": 0, "raman_active": true, "kinetic_energy": "S 77%", "motion": "stretches Ag–S"}, {"frequency_cm-1": 260, "symmetry": "A1 (∥ c)", "relative_intensity": 0, "raman_active": true, "kinetic_energy": "S 91%", "motion": "bends VS₄ groups"}, {"frequency_cm-1": 400, "symmetry": "A1 (∥ c)", "relative_intensity": 0, "raman_active": true, "kinetic_energy": "S 100%", "motion": "stretches V–S symmetrically"}, {"frequency_cm-1": 425, "symmetry": "B2 (∥ b)", "relative_intensity": 100, "raman_active": true, "kinetic_energy": "V 51%, S 49%", "motion": "stretches V–S antisymmetrically"}, {"frequency_cm-1": 432, "symmetry": "B1 (∥ a)", "relative_intensity": 39, "raman_active": true, "kinetic_energy": "S 50%, V 50%", "motion": "stretches V–S antisymmetrically"}, {"frequency_cm-1": 450, "symmetry": "A1 (∥ c)", "relative_intensity": 49, "raman_active": true, "kinetic_energy": "S 52%, V 48%", "motion": "stretches V–S antisymmetrically"}]}, "ground_state": {"method": "r²SCAN", "program": "dft", "energy_above_hull_meV_per_atom": 197, "magnetic_order": "none"}, "notes_on_the_results": {"notes": ["The Born charges, as means over directions and each element's atoms, are 1.20 for Ag, 4.70 for V, −1.83 for S and −1.70 for F. A line's dipole needn't follow from the mean Born charges, since their principal values run from 0.87 to 1.47 for Ag, from 4.00 to 5.85 for V, from −5.37 to −0.19 for S and from −2.28 to −1.32 for F."]}, "run_times": {"this_property": ["r²SCAN DFPT Γ-point phonons, permittivity and Born charges with their ground state (12 atoms, 180 k-points, further k-points of its own for the field's response): 2.4 min on 16 vCPUs (AMD EPYC)."]}}